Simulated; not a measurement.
{"formula": "Sr4AsSe2Cl", "space_group": "I4/mmm", "property": "refractive index and optical absorption", "method": {"name": "r²SCAN+rVV10 by independent particles, moved to HSE06's gap, without excitons, local fields, phonons or spin–orbit coupling", "program": "dft", "known_error": "In our tests on 54 crystals with direct gaps over 1.2 eV, it missed the refractive index measured below the gap by 3% on average, while Abbe numbers were about a quarter too high, and absorption near the edge was often only half the measured."}, "notes": ["The onsets share the error of HSE06's gap. In our tests on 150 semiconductors to which it gave 1 to 4 eV, HSE06 missed the measured gap by 0.3 eV on average, and was up to about 1 eV too narrow in ionic ones.", "Coordinates of k are in the reciprocal axes of the conventional cell.", "The remaining notes are on the crystal's structure and ground state.", "The gap in r²SCAN+rVV10 is typically 20 to 30% too narrow, by our tests."], "caution": "Some of these results are doubtful; see the notes after them.", "structure": {"cell": {"a": 6.209, "c": 12.579}, "sites": [["Sr", "4c", 0, 0.5, 0], ["Sr", "4e", 0, 0, 0.2388], ["As", "2a", 0, 0, 0], ["Se", "4d", 0, 0.5, 0.25], ["Cl", "2b", 0, 0, 0.5]], "relaxed_in": "r²SCAN+rVV10", "starting_structure": "a calculated one from the Alexandria database"}, "values": {"refractive_index_at_long_wavelengths": 2.28, "electronic_permittivity": 5.22, "refractive_index_at_589_nm": 2.59, "refractive_index_at_589_nm_by_polarisation": {"across c": 2.56, "along c": 2.66}, "birefringence_at_long_wavelengths": 0.041, "birefringence_at_589_nm": 0.101, "abbe_number": null, "onset_of_direct_absorption_at_1_per_μm_eV": 1.96, "onset_above_band_gap_eV": 0.07, "onset_of_direct_absorption_at_10_per_μm_eV": 2.85, "direct_absorption_at_589_nm_per_μm": 2.0, "efficiency_of_an_ideal_solar_cell_0.5_μm_thick_by_direct_absorption_percent": 22.2}, "ground_state": {"method": "r²SCAN+rVV10", "program": "dft", "energy_above_hull_meV_per_atom": 3, "magnetic_order": "none"}, "notes_on_the_results": {"notes": ["Every transition is moved up by 0.42 eV, which makes the least direct gap 1.91 eV, as in HSE06. That is also its band gap, to within 0.02 eV.", "The transition across r²SCAN+rVV10's least direct gap, at the zone-boundary point k = (0, 0, 1), is weak: its Kane energy 2|p|²/m is 0.84 eV, as a mean over polarisations (0.00 across c and 2.5 along c). Several states lie at each end, and the Kane energy is summed over those at one end. The first transition at that point whose mean Kane energy is 1 eV or more lies 0.59 eV higher.", "Some polarisation reaches 1 per μm at 1.92 eV, and at 2.16 eV all of them do, a spread of 0.24 eV. By axis, it is first reached at 2.16 eV across c and 1.92 eV along c.", "Up to 9 eV, the mean ε₂, smoothed by 0.1 eV, has peaks of 6.0 at 6.6 eV and 5.6 at 7.2 eV.", "Light of 589 nm lies above the direct gap, so the index there is the real part of a complex one, which we haven't tested and which can change fast with the wavelength. The mean index rises by 0.1243 from 656 to 486 nm, for an Abbe number of 12.8, which doesn't count, since the crystal absorbs at or near those wavelengths.", "Sunlight (AM1.5G) offers 17.1 mA/cm² above the band gap of 1.90 eV, of which a film 500 nm thick on a mirror, with no reflection at its front, absorbs 15.1. With only the radiative loss of a perfect absorber with that gap, a film's efficiency would be 22.2%."]}, "run_times": {"this_property": ["HSE06 single point with band energies (8 atoms, 75 k-points, bands at 3 k-points): 20 s on 16 vCPUs (Intel Xeon).", "r²SCAN+rVV10 single point with independent-particle optics (8 atoms, 75 k-points, 110 bands, k·p interpolation between the k-points): 74 s on 4 vCPUs (Intel Xeon).", "r²SCAN+rVV10 single point with independent-particle optics (8 atoms, 75 k-points, 1 k-point for the optics, 34 empty bands): 21 s on 4 vCPUs (Intel Xeon).", "Together these used 12 vCPU-minutes."]}}